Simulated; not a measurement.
{"formula": "Mg2Cu2Ga3", "space_group": "C2/m", "property": "plasma frequency and Fermi velocity", "method": {"name": "r²SCAN", "program": "The DFT code and BoltzTraP2 26.3.1", "known_error": "In our tests on 28 metals, its plasma frequencies missed the measured ones by 13% in the median and were mostly too high, most of all in the magnets Fe and FeSn, at 1.7 and 2.6 times the measured."}, "notes": ["BoltzTraP2 interpolated the bands from 1326 irreducible k-points. The sums over the Fermi surface are at 300 K, without spin–orbit coupling. The plasma frequency is Drude's, unscreened. All electrons are taken to have one mean free path λ, which isn't calculated. Correlations that make electrons heavier are left out."], "values": {"plasma_frequency_eV": 6.77, "rms_fermi_velocity_1e5_m_per_s": 10.8, "resistivity_times_mean_free_path_1e-16_ohm_m2": 12.2, "lowest_plasma_frequency_eV": 6.45, "highest_plasma_frequency_eV": 6.97, "resistivity_times_mean_free_path_along_best_axis_1e-16_ohm_m2": 11.3, "resistivity_times_mean_free_path_along_worst_axis_1e-16_ohm_m2": 13.7}, "structure": {"cell": {"a": 9.453, "b": 4.035, "c": 6.556, "beta": 115.99}, "sites": [["Mg", "4i", 0.348, 0, 0.2126], ["Cu", "4i", 0.3702, 0, 0.7998], ["Ga", "2a", 0, 0, 0], ["Ga", "4i", 0.1242, 0, 0.4502]], "relaxed_in": "r²SCAN", "starting_structure": "a calculated one from the Alexandria database"}, "ground_state": {"method": "r²SCAN", "program": "dft", "energy_above_hull_meV_per_atom": 33, "magnetic_order": "none"}, "notes_on_the_results": {"notes": ["The plasma frequency is 6.97 eV along b, 6.86 at 8° from [10−1] and 6.45 at 14° from [101], with a root mean square of 6.77. On their own k-mesh, these sums have 0.24 states per eV and atom at the Fermi level.", "The resistivity times λ is 11.3 × 10⁻¹⁶ Ω m² along b, 11.9 at 9° from [10−1] and 13.7 at 13° from [101], with a harmonic mean of 12.2."]}, "run_times": {"this_property": ["r²SCAN single point with band energies, 5 runs (7 atoms, 400 k-points): from 8 s (bands at 202 k-points) to 16 s (bands at 1,326 k-points) on 16 vCPUs (AMD EPYC), summing to 55 s.", "BoltzTraP2, band interpolation and Boltzmann transport, 3 runs (7 atoms, 4 bands): from 12 s (202 irreducible k-points) to 20 s (1,326 irreducible k-points) on 4 vCPUs (AMD EPYC), summing to 46 s.", "Together these used 18 vCPU-minutes."]}}